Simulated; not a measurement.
{"formula": "MoRh4Pt4", "space_group": "P1", "property": "Bader charges", "method": {"name": "r²SCAN, with Bader's analysis of the density", "program": "our DFT code", "known_error": "In our tests on over 100 crystals, our DFT code's and VASP's mean charges of an element differed by 0.01 e in the median, and by about 0.3 e at most, in perchlorates, where our DFT code's match a calculation with all the electrons."}, "notes": ["Sites are numbered by element in the order of the structure's list, and are given only where an element's atoms differ by 0.05 e or more.", "A Bader charge is not an oxidation state: in a salt it's usually smaller, and in an alloy it also counts how the atoms share the space.", "Our own script averages the atoms' charges, and gives any maximum of the density on a bond between two like atoms of a non-metal or metalloid to those atoms.", "Electrons between the atoms, as in an electride, count as an atom's unless the density has a maximum there.", "The values leave out spin–orbit coupling."], "caution": "The crystal's structure or ground state is in some doubt; see the notes after the results.", "values": {"mean_charges_e": {"Mo": 1.21, "Rh": 0.04, "Pt": -0.34}, "charges_of_unlike_sites_e": {"Pt1": -0.35, "Pt2": -0.27, "Pt3": -0.37, "Pt4": -0.37}, "mean_basin_volumes_Å3": {"Mo": 12.1, "Rh": 13.8, "Pt": 15.9}}, "structure": {"cell": {"a": 4.751, "b": 4.757, "c": 6.105, "alpha": 82.68, "beta": 74.92, "gamma": 80.54}, "sites": [["Mo", "1a", 0, 0, 0], ["Rh", "1a", 0.1149, 0.2195, 0.5595], ["Rh", "1a", 0.6834, 0.3142, 0.3298], ["Rh", "1a", 0.7917, 0.5424, 0.8935], ["Rh", "1a", 0.8958, 0.7686, 0.4404], ["Pt", "1a", 0.2245, 0.4418, 0.1097], ["Pt", "1a", 0.3341, 0.6665, 0.6657], ["Pt", "1a", 0.4547, 0.8818, 0.2212], ["Pt", "1a", 0.565, 0.1018, 0.7741]], "relaxed_in": "r²SCAN", "starting_structure": "a calculated one from the Alexandria database"}, "ground_state": {"method": "r²SCAN", "program": "our DFT code", "energy_above_hull_meV_per_atom": 39, "magnetic_order": "none"}, "notes_on_the_results": {"notes": ["The remaining notes are on the crystal's structure and ground state.", "Another structure of this formula, one built by analogy with a form of MoPd₄Pt₄, in space group I4/mmm, lies 30 meV per atom below the crystal."]}, "run_times": {"this_property": ["Our DFT code, r²SCAN single point with Bader charges (9 atoms, 756 k-points): 60 s on 16 vCPUs (AMD EPYC)."]}}